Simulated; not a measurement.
{"formula": "NbSeI", "space_group": "R3m", "property": "electric field gradients and quadrupole couplings", "method": {"name": "r²SCAN+rVV10", "program": "dft", "known_error": "In our tests on 74 crystals, none a known magnet or with a U, 83 quadrupole couplings lay typically 10% from the measured ones, but small ones can be far off, and in four salts with nearly degenerate d orbitals Fe's Mössbauer splittings were mostly 1.6 to 3 times too large."}, "notes": ["The gradients are for atoms at rest. Vzz is the tensor's principal value of largest size. A coupling is the size of eQVzz/h, for the isotope's tabulated quadrupole moment Q (Stone, IAEA, INDC(NDS)-0833, 2021). A site's number counts its element's sites in the structure's order.", "Spin–orbit coupling is left out, which can move the gradients at and beside I. In our tests it moved some heavy elements' by next to nothing, and Bi's in Bi₂Se₃ by over half.", "The gradients are those of the magnetic state, whose order, uneven filling of the orbitals or slight distortion can give a site a gradient or an asymmetry that the structure's symmetry forbids. Where it makes a site's atoms differ, the largest is given. An NQR line leaves out the hyperfine field of that order, which would split it.", "The remaining notes are on the crystal's structure and ground state.", "Without a U, the gap in r²SCAN+rVV10 of a compound with moments on an open d shell can be several times too narrow.", "r²SCAN+rVV10 can choose the wrong magnetic order, or give one to a crystal that really has none."], "caution": "The crystal's structure or ground state is in some doubt; see the notes after the results.", "values": {"sites": {"Nb1": {"Vzz_1e21_V_per_m2": 5.12, "asymmetry": 0.0, "isotope": "93Nb", "quadrupole_coupling_size_MHz": 39.6, "highest_NQR_line_MHz": 6.6}, "Nb2": {"Vzz_1e21_V_per_m2": 3.99, "asymmetry": 0.64, "isotope": "93Nb", "quadrupole_coupling_size_MHz": 30.9, "highest_NQR_line_MHz": 4.98}, "Se1": {"Vzz_1e21_V_per_m2": -3.02, "asymmetry": 0.0}, "Se2": {"Vzz_1e21_V_per_m2": -2.33, "asymmetry": 0.36}, "I1": {"Vzz_1e21_V_per_m2": -17.7, "asymmetry": 0.0, "Vzz_axis": "along c", "isotope": "127I", "quadrupole_coupling_size_MHz": 294, "highest_NQR_line_MHz": 88.2}, "I2": {"Vzz_1e21_V_per_m2": -19.3, "asymmetry": 0.08, "Vzz_axis": "at 67° to its shortest bond (to Nb)", "isotope": "127I", "quadrupole_coupling_size_MHz": 320, "highest_NQR_line_MHz": 96.0}}}, "structure": {"cell": {"a": 7.74, "c": 18.4}, "sites": [["Nb", "3a", 0, 0, 0], ["Nb", "9b", 0.1348, 0.8652, 0.8785], ["Se", "3a", 0, 0, 0.7804], ["Se", "9b", 0.1548, 0.8452, 0.6165], ["I", "3a", 0, 0, 0.2848], ["I", "9b", 0.1626, 0.8374, 0.1165]], "relaxed_in": "r²SCAN+rVV10", "starting_structure": "a measured one from the Crystallography Open Database"}, "ground_state": {"method": "r²SCAN+rVV10", "program": "dft", "energy_above_hull_meV_per_atom": 0, "magnetic_order": "ferromagnetic", "kind_of_order_is_decided_in_this_method": false}, "notes_on_the_results": {"notes": ["By Löwdin's projections, I1's p orbital along the axis of Vzz holds 1.79 electrons, and the two across it 1.69 each on average; I2's p orbital along the axis of Vzz holds 1.82 electrons, and the two across it 1.70 each on average. These counts move charge from anions to cations, so they compare only between sites with like neighbours, and to about 0.03 electron. In our tests an imbalance of under 0.2 electron followed the gradient poorly.", "The remaining notes are on the crystal's structure and ground state.", "The crystal's relaxation began in space group F-43m with 12 atoms in the primitive cell, and didn't keep that symmetry.", "The magnetic order is undecided, since the lowest states are too close to rank with confidence."]}, "run_times": {"this_property": ["r²SCAN+rVV10 single point with electric field gradients (12 atoms, 5×5×5 k-mesh, spin-polarised): 29 s on 16 vCPUs (AMD EPYC).", "r²SCAN+rVV10 single point (12 atoms, 5×5×5 k-mesh, spin-polarised): 35 s on 16 vCPUs (AMD EPYC).", "Together these used 17 vCPU-minutes."]}}